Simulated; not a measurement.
{"formula": "Ag3CrS4", "space_group": "Pmn2_1", "property": "relaxed structure and formation energy", "method": {"name": "r²SCAN", "program": "dft", "known_error": "On magnetic metals in our tests, it missed measured formation enthalpies by 0.08 eV per atom and volumes by 2% on average. Its competing phases and elements may have used any of our builds. Put on one zero, their energies agreed within 0.13 meV per atom in nine of ten, but about one magnetic run in fifty ended in another state."}, "notes": ["A learned potential took the relaxation's first steps, and DFT finished it. No distortion of lower symmetry was looked for, except any that an order of spins or orbitals brings, so the crystal may be unstable against one.", "The hull is built from a list of measured and predicted phases of these elements, in the same method. Most of those were relaxed by a learned potential and then loosely by DFT, which in a few left the potential's cell as it was.", "In our tests the cohesive energies of 22 transition metals missed by 0.4 eV per atom on average, and a compound carries its elements' errors in proportion.", "The states at the Fermi level are averaged over about 0.1 eV.", "A label such as Ag1 counts that element's sites, in the structure's order.", "The formation energy is relative to fcc Ag, antiferromagnetic bcc Cr and orthorhombic S₈.", "Our list of phases has no other structure of this formula, so none was compared.", "Without a U, r²SCAN can turn an insulating sulfide or selenide with moments into a metal, as r²SCAN did GaV₄S₈ in our tests, though most such metals had no gap in HSE06 either.", "r²SCAN can give a metal moments that are too large, or that the real one lacks, and can choose the wrong order."], "values": {"formation_energy_eV_per_atom": -0.305, "energy_above_hull_meV_per_atom": 119, "cohesive_energy_eV_per_atom": 3.29, "band_gap_eV": 0.0, "states_at_fermi_level_per_eV_per_atom": 0.45, "unenhanced_sommerfeld_coefficient_mJ_per_K2_per_mol_of_atoms": 1.05, "density_g_per_cm3": 4.82, "volume_Å3_per_atom": 21.72, "magnetic_order": "ferromagnetic", "kind_of_order_is_decided_in_this_method": true, "net_moment_μB_per_formula_unit": 1.0, "dimensions_of_bonding": 3, "is_polar": true, "nearest_neighbours_Å": {"Cr–S": 2.14, "Ag–S": 2.5}, "neighbours": {"Ag1": "4 S (1 at 2.51, 2 at 2.53 and 1 at 2.56 Å) [AgS₄ tetrahedron, angles 105 to 116°]", "Ag2": "4 S (1 at 2.50, 1 at 2.52 and 2 at 2.53 Å) [AgS₄ tetrahedron, angles 100 to 119°]", "Cr": "4 S (1 at 2.14, 1 at 2.15 and 2 at 2.16 Å) [CrS₄ tetrahedron]", "S1": "1 Cr at 2.15 Å and 3 Ag (1 at 2.51 and 2 at 2.52 Å)", "S2": "1 Cr at 2.14 Å and 3 Ag (2 at 2.53 and 1 at 2.56 Å)", "S3": "1 Cr at 2.16 Å and 3 Ag (1 at 2.50 and 2 at 2.53 Å)"}, "shortest_distances_of_other_pairs_Å": {"Ag–Ag": 3.73, "Ag–Cr": 3.83}, "lowest_mixture_of_other_formulas": [{"formula": "AgCrS2", "space_group": "R-3m", "share_of_atoms": 0.5, "formation_energy_eV_per_atom": -0.744, "structure_is_by_analogy": true}, {"formula": "AgS2", "space_group": "Pa-3", "share_of_atoms": 0.25, "formation_energy_eV_per_atom": -0.08, "structure_is_by_analogy": true}, {"formula": "Ag2S", "space_group": "Cmcm", "share_of_atoms": 0.25, "formation_energy_eV_per_atom": -0.125, "structure_is_from": "the Materials Project"}], "energy_above_that_mixture_meV_per_atom": 119}, "structure": {"cell": {"a": 7.636, "b": 6.824, "c": 6.668}, "sites": [["Ag", "2a", 0, 0.1458, 0], ["Ag", "4b", 0.249, 0.3223, 0.4944], ["Cr", "2a", 0, 0.8201, 0.515], ["S", "2a", 0, 0.1162, 0.6254], ["S", "2a", 0, 0.8227, 0.194], ["S", "4b", 0.2322, 0.6706, 0.6209]], "relaxed_in": "r²SCAN", "before_relaxation": {"source": "a calculated one from the Open Quantum Materials Database", "space_group": "Pmn2_1", "cell": {"a": 7.753, "b": 6.902, "c": 6.645}, "sites": [["Ag", "2a", 0, 0.1563, 0], ["Ag", "4b", 0.248, 0.3204, 0.4939], ["Cr", "2a", 0, 0.8195, 0.5091], ["S", "2a", 0, 0.112, 0.6211], ["S", "2a", 0, 0.8284, 0.1866], ["S", "4b", 0.228, 0.6696, 0.6148]]}}, "notes_on_the_results": {"notes": ["Through its 4 S, each Ag shares corners with 8 Ag (Ag–S–Ag 94 to 110°) and 4 Cr. Through its 4 S, Cr shares corners with 12 Ag.", "The AgCrS₂ in the mixture lies 14 meV per atom below a measured form, which is in space group R3m (COD 1534298)."]}, "run_times": {"relaxation_and_ground_state": ["The learned potential PET-OMat, first guess at the structure, which DFT may not use (16 atoms): 10 s on 4 vCPUs (Intel Xeon).", "r²SCAN single point, 2 runs (16 atoms): 20 s (96 k-points, light settings) and 31 s (36 k-points, spin-polarised) on 4 vCPUs (AMD EPYC).", "r²SCAN single point, 20 runs (spin-polarised): from 14 s (16 atoms, 120 k-points, light settings) to 1.7 min (64 atoms, 32 k-points, light settings) on 16 vCPUs (AMD EPYC), summing to 11 min.", "r²SCAN relaxation (16 atoms, 120 k-points, spin-polarised, 5 steps): 35 s on 16 vCPUs (AMD EPYC).", "r²SCAN single point with band energies, 3 runs (16 atoms, 256 k-points, spin-polarised): from 33 s (bands at 10 k-points) to 75 s (bands at 142 k-points) on 16 vCPUs (AMD EPYC), summing to 2.5 min.", "Together these used 3.9 vCPU-hours."]}}